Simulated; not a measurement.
{"formula": "MgMoO4", "space_group": "P2/c", "property": "refractive index and optical absorption", "method": {"name": "r²SCAN by independent particles, moved to HSE06's gap, without excitons, local fields, phonons or spin–orbit coupling", "program": "dft", "known_error": "In our tests on 54 crystals with direct gaps over 1.2 eV, it missed the refractive index measured below the gap by 3% on average, while Abbe numbers were about a quarter too high, and absorption near the edge was often only half the measured."}, "notes": ["The onsets share the error of HSE06's gap. In our tests on 25 oxides of early transition metals to which it gave 2 to 4 eV, HSE06 missed the measured gap, mostly an edge of absorption, by 0.4 eV on average, and was usually too wide.", "Coordinates of k are in the reciprocal axes of the conventional cell.", "The remaining notes are on the crystal's structure and ground state.", "The gap in r²SCAN is typically 20 to 30% too narrow, by our tests."], "caution": "The crystal's structure or ground state is in some doubt; see the notes after the results.", "values": {"refractive_index_at_long_wavelengths": 2.23, "electronic_permittivity": 4.99, "refractive_index_at_589_nm": 2.32, "refractive_index_at_589_nm_by_polarisation": {"along b": 2.21, "at 22° from a": 2.36, "at 22° from c": 2.39}, "birefringence_at_long_wavelengths": 0.159, "birefringence_at_589_nm": 0.183, "abbe_number": 19, "onset_of_direct_absorption_at_1_per_μm_eV": 3.96, "onset_above_band_gap_eV": 0.02, "onset_of_direct_absorption_at_10_per_μm_eV": 4.29, "direct_absorption_at_589_nm_per_μm": 0, "efficiency_of_an_ideal_solar_cell_0.5_μm_thick_by_direct_absorption_percent": 0.0}, "measured": ["Measured on MgMoO4 (C2/m): refractive index 1.84 (powder, at 589 nm, greatest principal value, grain immersion in white light).", "Measured on MgMoO4 (C2/m): refractive index 1.82 (powder, at 589 nm, least principal value, grain immersion in white light).", "Measured on MgMoO4 (C2/m): refractive index 1.83 (powder, at 589 nm, middle principal value, grain immersion in white light)."], "structure": {"cell": {"a": 4.69, "b": 5.701, "c": 4.884, "beta": 89.97}, "sites": [["Mg", "2e", 0, 0.1768, 0.25], ["Mo", "2f", 0.5, 0.6895, 0.25], ["O", "4g", 0.2438, 0.1217, 0.5975], ["O", "4g", 0.2836, 0.3932, 0.0592]], "relaxed_in": "r²SCAN", "starting_structure": "a calculated one from the Materials Cloud three-dimensional crystals database, as copied in the data set Massive Atomic Diversity"}, "ground_state": {"method": "r²SCAN", "program": "dft", "energy_above_hull_meV_per_atom": 6, "magnetic_order": "none"}, "notes_on_the_results": {"notes": ["Every transition is moved up by 0.99 eV, which makes the least direct gap 3.95 eV, as in HSE06. That is also its band gap.", "The transition across r²SCAN's least direct gap, at the zone-boundary point k = (0, 0.5, 0), is weak: its Kane energy 2|p|²/m is 0.89 eV, as a mean over polarisations. The first transition at that point whose mean Kane energy is 1 eV or more lies 0.97 eV higher.", "Some polarisation reaches 1 per μm at 3.95 eV, and at 4.27 eV all of them do, a spread of 0.33 eV.", "Up to 11 eV, the mean ε₂, smoothed, has peaks of 8.2 at 5.3 eV, 7.9 at 6.0 eV, 4.4 at 8.6 eV and 6.1 at 9.8 eV.", "The remaining notes are on the crystal's structure and ground state.", "The crystal lies 6 meV per atom above another structure of this formula, a measured one (COD 2300504) in space group C2/m."]}, "run_times": {"this_property": ["HSE06 single point with band energies (12 atoms, 72 k-points, bands at 5 k-points): 50 s on 16 vCPUs (AMD EPYC).", "r²SCAN single point with independent-particle optics, 2 runs (12 atoms, 120 k-points): 12 s (1 k-point for the optics, 28 empty bands) and 14 min (42 empty bands) on 4 vCPUs.", "Together these used 71 vCPU-minutes."]}}